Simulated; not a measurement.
{"formula": "SrCaAl4O8", "space_group": "Imm2", "property": "effective masses", "method": {"name": "r²SCAN without spin–orbit coupling or phonons, as the bare bands' conductivity masses, averaged over each edge's carriers at 300 K", "program": "The DFT code and BoltzTraP2 26.3.1", "known_error": "We have no test on bands as narrow as its holes', whose masses depend strongly on the functional, and whose real carriers often hop as small polarons, while in our tests the electrons' masses of 12 semiconductors were 8% off HSE06's."}, "notes": ["A carrier's mass is the harmonic mean over directions.", "The distance to the next band is the least at one k-point, among the states within 0.1 eV of the edge.", "Coordinates of k are in the reciprocal axes of the conventional cell.", "The remaining notes are on the crystal's structure and ground state.", "The gap in r²SCAN is typically 20 to 30% too narrow, by our tests."], "structure": {"cell": {"a": 7.99, "b": 8.928, "c": 4.985}, "sites": [["Sr", "2a", 0, 0, 0], ["Ca", "2b", 0, 0.5, 0.4485], ["Al", "8e", 0.2084, 0.3336, 0.9738], ["O", "4c", 0.1969, 0, 0.5865], ["O", "4d", 0, 0.3309, 0.0776], ["O", "8e", 0.2127, 0.3308, 0.6204]], "relaxed_in": "r²SCAN", "starting_structure": "a calculated one, made by putting other elements into a structure from the Materials Project or the Crystallography Open Database and relaxing it with the learned potential PET-OMat"}, "values": {"electron_mass_mₑ": 0.43, "electron_masses_by_direction_mₑ": {"along b": 0.41, "along c": 0.43, "along a": 0.45}, "electron_density_of_states_mass_mₑ": 0.42, "effective_density_of_conduction_states_at_300_K_per_cm3": 6.9e+18, "conduction_bottom_at": "Γ", "distance_to_the_next_conduction_band_eV": 2.37, "hole_mass_mₑ": 4.6, "hole_masses_by_direction_mₑ": {"along c": 2.4, "along b": 7.5, "along a": 11}, "hole_density_of_states_mass_mₑ": 8.1, "effective_density_of_valence_states_at_300_K_per_cm3": 5.8e+20, "valence_top_at": "zone-boundary point k = (0, 0.5, 0.5)", "distance_to_the_next_valence_band_eV": 0.03}, "ground_state": {"method": "r²SCAN", "program": "dft", "energy_above_hull_meV_per_atom": 7, "magnetic_order": "none"}, "run_times": {"this_property": ["r²SCAN single point with band energies, 2 runs (14 atoms, 72 k-points): 14 s (bands at 35 k-points) and 27 s (bands at 54 k-points) on 4 vCPUs (AMD EPYC).", "r²SCAN single point with band energies, 4 runs (14 atoms, 72 k-points): from 13 s (bands at 320 k-points) to 25 s (bands at 286 k-points) on 16 vCPUs (AMD EPYC), summing to 79 s.", "BoltzTraP2, band interpolation and Boltzmann transport (14 atoms, 4 bands, 592 irreducible k-points): 27 s on 4 vCPUs (AMD EPYC).", "Together these used 26 vCPU-minutes."]}}